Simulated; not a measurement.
{"formula": "CeS2", "space_group": "Pnma", "property": "electric field gradients and quadrupole couplings", "method": {"name": "r²SCAN", "program": "dft", "known_error": "In our tests on 74 crystals, none a known magnet or with a U, 83 quadrupole couplings lay typically 10% from the measured ones, but small ones can be far off, and in four salts with nearly degenerate d orbitals Fe's Mössbauer splittings were mostly 1.6 to 3 times too large."}, "notes": ["The gradients are for atoms at rest. Vzz is the tensor's principal value of largest size. A coupling is the size of eQVzz/h, for the isotope's tabulated quadrupole moment Q (Stone, IAEA, INDC(NDS)-0833, 2021). A site's number counts its element's sites in the structure's order.", "Spin–orbit coupling is left out, which can move the gradients at and beside Ce. In our tests it moved some heavy elements' by next to nothing, and Bi's in Bi₂Se₃ by over half.", "The gradients are those of the magnetic state, whose order, uneven filling of the orbitals or slight distortion can give a site a gradient or an asymmetry that the structure's symmetry forbids. Where it makes a site's atoms differ, the largest is given. An NQR line leaves out the hyperfine field of that order, which would split it.", "The remaining notes are on the crystal's structure and ground state.", "r²SCAN leaves the 4f electron of trivalent Ce at the Fermi level, which can make an insulator a metal. A partly filled 4f shell has several states in r²SCAN, and a calculation can end in one that is up to 0.1 eV per atom above the lowest.", "r²SCAN can give a metal moments that are too large, or that the real one lacks, and can choose the wrong order."], "caution": "The crystal's structure or ground state is in some doubt; see the notes after the results.", "structure": {"cell": {"a": 8.08, "b": 16.289, "c": 4.106}, "sites": [["Ce", "8d", 0.1293, 0.1115, 0.2197], ["S", "4c", 0.1018, 0.25, 0.6612], ["S", "4c", 0.3937, 0.25, 0.1459], ["S", "8d", 0.1252, 0.5671, 0.241]], "relaxed_in": "r²SCAN", "starting_structure": "a calculated one from the Materials Project"}, "values": {"sites": {"Ce": {"Vzz_1e21_V_per_m2": null}, "S1": {"Vzz_1e21_V_per_m2": 23.4, "asymmetry": 0.12, "Vzz_axis": "towards a neighbouring S", "isotope": "33S", "quadrupole_coupling_size_MHz": 39.2, "highest_NQR_line_MHz": 19.6}, "S2": {"Vzz_1e21_V_per_m2": 22.6, "asymmetry": 0.2, "Vzz_axis": "towards a neighbouring S", "isotope": "33S", "quadrupole_coupling_size_MHz": 37.9, "highest_NQR_line_MHz": 19.1}, "S3": {"Vzz_1e21_V_per_m2": -2.63, "asymmetry": 0.64, "Vzz_axis": "along b (towards a neighbouring Ce)", "isotope": "33S", "quadrupole_coupling_size_MHz": 4.41, "highest_NQR_line_MHz": 2.35}}}, "ground_state": {"method": "r²SCAN", "program": "dft", "energy_above_hull_meV_per_atom": 7, "magnetic_order": "ferromagnetic", "kind_of_order_is_decided_in_this_method": false}, "notes_on_the_results": {"notes": ["In 10²¹ V/m², Vzz comes out as +6.35 (asymmetry 0.68) at Ce. That isn't given as a value, since the f shell may be partly filled, and this calculation can't be relied on for which of its orbitals are filled.", "By Löwdin's projections, S1's p orbital along the axis of Vzz holds 1.07 electrons, and the two across it 1.64 each on average; S2's p orbital along the axis of Vzz holds 1.09 electrons, and the two across it 1.66 each on average; S3's p orbital along the axis of Vzz holds 1.61 electrons, and the two across it 1.56 each on average. These counts move charge from anions to cations, so they compare only between sites with like neighbours, and to about 0.03 electron. In our tests such counts followed large changes of a gradient, but not always those of about 10%.", "The remaining notes are on the crystal's structure and ground state.", "The magnetic order is undecided, since the lowest states are too close to rank with confidence.", "The ground state's bands, in r²SCAN, touch or overlap only slightly, and that functional can close a real gap."]}, "run_times": {"this_property": ["r²SCAN single point with electric field gradients (24 atoms, 360 k-points, spin-polarised): 8.9 min on 32 vCPUs (AMD EPYC).", "r²SCAN single point with electric field gradients (24 atoms, 180 k-points, spin-polarised): 11 min on 16 vCPUs (AMD EPYC).", "r²SCAN single point (24 atoms, 180 k-points, spin-polarised): 10 min on 16 vCPUs (AMD EPYC).", "Together these used 10 vCPU-hours."]}}